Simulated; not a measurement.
{"formula": "NiTeF2", "space_group": "R-3m", "property": "electric field gradients and quadrupole couplings", "method": {"name": "r²SCAN+U+rVV10 (U = 2.4 eV on Ni)", "program": "our DFT code", "known_error": "In our tests on 74 crystals, none a known magnet or with a U, 83 quadrupole couplings lay typically 10% from the measured ones, but small ones can be far off, and in four salts with nearly degenerate d orbitals Fe's Mössbauer splittings were mostly 1.6 to 3 times too large."}, "notes": ["The gradients are for atoms at rest. Vzz is the tensor's principal value of largest size. A coupling is the size of eQVzz/h, for the isotope's tabulated quadrupole moment Q (Stone, IAEA, INDC(NDS)-0833, 2021).", "Spin–orbit coupling is left out, which can move the gradients at and beside Te. In our tests it moved some heavy elements' by next to nothing, and Bi's in Bi₂Se₃ by over half.", "The gradient at Ni is less sure than the known error says. In our repeats of gradients over 0.3 × 10²¹ V/m² that passed our other checks, our DFT code's and VASP's sizes differed by over a quarter at 17 of 48 sites of Ni and 12 of 44 of Ir, against 4% of all others.", "The gradients are those of the magnetic state, whose order, uneven filling of the orbitals or slight distortion can give a site a gradient or an asymmetry that the structure's symmetry forbids. Where it makes a site's atoms differ, the largest is given. An NQR line leaves out the hyperfine field of that order, which would split it.", "The remaining notes are on the crystal's structure and ground state.", "r²SCAN+U+rVV10 can choose the wrong magnetic order, or give one to a crystal that really has none."], "caution": "Some of these results are doubtful; see the notes after them.", "structure": {"cell": {"a": 3.098, "c": 26.896}, "sites": [["Ni", "3a", 0, 0, 0], ["Te", "3b", 0, 0, 0.5], ["F", "6c", 0, 0, 0.3687]], "relaxed_in": "r²SCAN+U+rVV10 (U = 2.4 eV on Ni)", "starting_structure": "a calculated one from the Alexandria database"}, "values": {"sites": {"Ni": {"Vzz_1e21_V_per_m2": 0.18, "asymmetry": 0.0, "Vzz_axis": "along c", "isotope": "61Ni", "quadrupole_coupling_size_MHz": 0.721, "highest_NQR_line_MHz": 0.361}, "Te": {"Vzz_1e21_V_per_m2": -74.6, "asymmetry": 0.0}, "F": {"Vzz_1e21_V_per_m2": -5.23, "asymmetry": 0.0}}}, "ground_state": {"method": "r²SCAN+U+rVV10", "program": "our DFT code", "energy_above_hull_meV_per_atom": 240, "magnetic_order": "ferromagnetic", "kind_of_order_is_decided_in_this_method": false}, "notes_on_the_results": {"notes": ["By Löwdin's projections, Ni's d orbitals hold 8.19 electrons, and dxy + dx²−y² − (dxz + dyz)/2 − dz² is −0.11, with z along the axis of Vzz. These counts move charge from anions to cations, so they compare only between sites with like neighbours, and to about 0.03 electron. A positive imbalance makes Vzz more positive, but uneven p orbitals, which aren't counted, often outweigh it.", "At Te and F, a coarser mesh of k-points may change the gradient by up to a quarter, or by 0.04 × 10²¹ V/m² where it is small.", "The remaining notes are on the crystal's structure and ground state.", "The magnetic order is undecided, since the lowest states are too close to rank with confidence.", "The electrons with a U may settle in several states, and this is the lowest that a search found in this cell.", "The crystal comes out as a metal with its U, which suits insulators: a U favours moments, and an order of charges or orbitals that would open a gap can be missed."]}, "run_times": {"this_property": ["Our DFT code, r²SCAN+U+rVV10 single point with electric field gradients, 2 runs (4 atoms, spin-polarised): 43 s (5,488 k-points) and 69 s (16,000 k-points) on 16 vCPUs (AMD EPYC).", "Our DFT code, r²SCAN+U+rVV10 single point (4 atoms, 6,272 k-points, spin-polarised): 54 s on 16 vCPUs (AMD EPYC).", "Together these used 44 vCPU-minutes."]}}